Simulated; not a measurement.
{"formula": "Cu3Al", "space_group": "Pmmn", "property": "lattice thermal conductivity", "of": {"temperature_K": 600}, "method": {"name": "the phonons' Boltzmann equation with three-phonon, four-phonon and isotope scattering but none by electrons, and wave-like tunnelling between branches, on forces from r²SCAN", "program": "The DFT code, phono3py 4.13 and FourPhonon 1.3, with our own scripts for the force constants", "known_error": "In our test on six metals, against the lattice's part in published calculations that have the electrons' scattering, three came within 15% and three were about 2 to 4 times too high, and four carbides and nitrides that we checked for their high values were 4 to 9 times too high."}, "notes": ["The conductivity is a mean over directions, for the perfect lattice as it is at 0 K, whether or not that survives to this temperature.", "The force constants were fitted to the forces in 140 randomly displaced supercells, without the long-range forces of Born charges, which need a gap.", "In r²SCAN the crystal has no gap, or one of under 0.1 eV. Heat that electrons carry, which is most of a good metal's, is left out, and so is their scattering of phonons. In our test, InAs, InSb and black phosphorus, whose calculated gaps are under 0.1 eV, came within 13% of their measured conductivities. Cu, TiC and θ-TaN came within 15% of the lattice's part in published calculations that have that scattering, but W was 4 times as high. Al was about 2 to 3.5 times as high as published even without it.", "The strongest bonds set the cubic forces' share, which says little of a loosely held atom.", "The carriers' medians are weighted by the heat that each mode carries, and that of the free path needn't be the product of the other two. These medians follow whichever modes still carry the heat, so more scattering can raise them.", "Branches are counted from the lowest at each wavevector.", "The phonons' mesh has 1,287 wavevectors, and a listed mode's share of the heat is that of all its equivalent wavevectors together. The modes nearest Γ also stand for the longer waves that the mesh misses, so their shares, and those of the lowest frequencies, depend on the mesh. The four-phonon rates are sampled at random, so the lifetime and share of a mode that is scattered mostly that way can be far off.", "Tunnelling between branches is in the conductivity, and is left out of the shares of the heat and of the medians. Tunnelling isn't calculated again for any figure in grains, with one isotope or without four-phonon scattering.", "The grains' walls are taken to scatter every phonon.", "The heat capacity and the diffusivity too are the vibrations' alone.", "The supercells' electrons are smeared by 0.2 eV, which weakens any anomaly that comes from the Fermi surface.", "Wavevectors q are in the reciprocal axes of the conventional cell."], "caution": "Some of these results are doubtful; see the notes after them.", "values": {"conductivity_W_per_m_K": 3.3, "conductivity_by_axis_W_per_m_K": {"a": 3.3, "b": 3.5, "c": 3.1}, "isotopically_pure_conductivity_W_per_m_K": 3.3, "conductivity_in_100_nm_grains_W_per_m_K": 2.8, "lattice_thermal_diffusivity_mm2_per_s": 0.98, "isochoric_heat_capacity_MJ_per_m3_K": 3.37, "heat_carriers": {"median_free_path_nm": 8.3, "median_speed_km_per_s": 2.6, "median_lifetime_ps": 3.0, "percent_of_heat_capacity_that_carries_half_the_heat": 1.7}, "frequency_below_which_heat_is_carried_cm-1": {"50%": 84, "90%": 142}, "percent_of_heat_by_frequency_cm-1": {"0 to 40": 14, "40 to 60": 15, "60 to 80": 17, "80 to 100": 20, "100 to 120": 17, "120 to 140": 7, "140 to 160": 4, "160 to 180": 2, "over 180": 4}, "percent_of_heat_by_branch": {"1": 23, "2": 24, "3": 34, "4": 5, "5": 3, "6": 2, "7 to 24": 11}, "modes_that_carry_the_most_heat": [{"branch": 3, "at": "q = (1/13, 1/9, 1/11)", "equivalent_wavevectors": 8, "frequency_cm-1": 63, "speed_km_per_s": 5.2, "lifetime_ps": 8.0, "percent_of_heat": 2.7}, {"branch": 3, "at": "q = (1/13, 0, 0)", "equivalent_wavevectors": 2, "frequency_cm-1": 37, "speed_km_per_s": 6.0, "lifetime_ps": 18, "percent_of_heat": 2.4}, {"branch": 3, "at": "q = (1/13, 1/9, 0)", "equivalent_wavevectors": 4, "frequency_cm-1": 52, "speed_km_per_s": 5.3, "lifetime_ps": 10, "percent_of_heat": 2.1}, {"branch": 3, "at": "q = (1/13, 0, 1/11)", "equivalent_wavevectors": 4, "frequency_cm-1": 51, "speed_km_per_s": 5.4, "lifetime_ps": 9.9, "percent_of_heat": 2.0}, {"branch": 3, "at": "q = (0, 1/9, 0)", "equivalent_wavevectors": 2, "frequency_cm-1": 42, "speed_km_per_s": 5.7, "lifetime_ps": 13, "percent_of_heat": 2.0}, {"branch": 3, "at": "q = (0, 0, 1/11)", "equivalent_wavevectors": 2, "frequency_cm-1": 38, "speed_km_per_s": 5.5, "lifetime_ps": 15, "percent_of_heat": 1.9}, {"branch": 3, "at": "q = (0, 1/9, 1/11)", "equivalent_wavevectors": 4, "frequency_cm-1": 55, "speed_km_per_s": 5.4, "lifetime_ps": 8.6, "percent_of_heat": 1.8}, {"branch": 3, "at": "q = (2/13, 1/9, 1/11)", "equivalent_wavevectors": 8, "frequency_cm-1": 86, "speed_km_per_s": 4.9, "lifetime_ps": 4.9, "percent_of_heat": 1.3}], "heat_capacity_weighted_anharmonic_linewidth_percent_of_frequency": 4.2, "cubic_forces_at_classical_thermal_displacements_percent_of_harmonic": 27, "four_phonon_percent_of_heat_carrying_phonons_scattering": 16, "tunnelling_percent_of_conductivity": 9}, "structure": {"origin_choice": 2, "cell": {"a": 4.191, "b": 5.131, "c": 4.48}, "sites": [["Cu", "2a", 0.25, 0.25, 0.1666], ["Cu", "4e", 0.25, 0.0009, 0.6633], ["Al", "2b", 0.25, 0.75, 0.1639]], "relaxed_in": "r²SCAN", "starting_structure": "a calculated one from the Materials Project"}, "ground_state": {"method": "r²SCAN", "program": "dft", "energy_above_hull_meV_per_atom": 0, "magnetic_order": "none"}, "notes_on_the_results": {"notes": ["The conductivity would be 20% higher without four-phonon scattering, and 1% lower in the relaxation-time approximation.", "Our own correction for the longest sound waves, which phono3py's mesh samples poorly, gives 8% of the conductivity.", "At 600 K its phonons are strongly damped. Heat then also shifts their frequencies, which is left out, and can change the value by a third or more.", "A separate calculation of its harmonic spectrum, by frozen waves, found no imaginary mode at its own wavevectors."]}, "run_times": {"this_property": ["Drawing of randomly displaced supercells: 1 s on 4 vCPUs (AMD EPYC).", "r²SCAN single point, 144 runs: from 12 s (24 atoms, 48 k-points) to 2.5 min (40 atoms, 112 k-points) on 16 vCPUs, summing to 1.8 h.", "phono3py and FourPhonon, phonon Boltzmann transport with three-phonon scattering and randomly sampled four-phonon processes, after a fit of force constants to given forces (8 atoms, 1,287 three-phonon q-points): 3.4 min on 16 vCPUs (Intel Xeon).", "Together these used 29 vCPU-hours."]}}